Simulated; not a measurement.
{"formula": "Sr2CaP4", "space_group": "Fdd2", "property": "vacancy", "of": {"defect": "Sr vacancy", "charge": 0}, "method": {"name": "r²SCAN+rVV10 supercell, relaxed in a fixed cell", "program": "dft", "known_error": "In 25 pure metals the vacancy's energy was 0.3 eV from the measured one on average and up to 1.1 eV off, and five vacancies other than O's in compounds with a gap were 0.2 to 1.1 eV too low; no alloy or metallic compound was checked, and of magnetic compounds only two oxides, whose O vacancies were 0.3 and 0.9 eV too high."}, "notes": ["It is in a supercell of 70 atoms that repeats every 11.2 Å.", "In the compound the chemical potential of Sr is at most its element's, and wherever it is lower, the vacancy costs less by as much.", "Only the neutral defect was calculated, though in a crystal with a gap a charged one may cost less."], "caution": "Some of these results are doubtful; see the notes after them.", "structure": {"cell": {"a": 14.197, "b": 17.255, "c": 5.632}, "sites": [["Sr", "16b", 0.0023, 0.1688, 0], ["Ca", "8a", 0, 0, 0.4885], ["P", "16b", 0.0799, 0.4991, 0.4914], ["P", "16b", 0.0958, 0.1724, 0.5006]], "relaxed_in": "r²SCAN+rVV10", "starting_structure": "a calculated one, made by putting other elements into a structure from the Materials Project or the Crystallography Open Database and relaxing it with the learned potential PET-OMat"}, "values": {"formation_energy_with_its_atom_put_in_its_element_eV": 4.73, "element_as": "fcc Sr (space group Fm-3m, ferromagnetic in r²SCAN+rVV10, unlike the real metal; the moments lower that metal by about 8 meV per Sr atom)", "change_of_net_moment_muB": 0.0}, "ground_state": {"method": "r²SCAN+rVV10", "program": "dft", "energy_above_hull_meV_per_atom": 14, "magnetic_order": "none"}, "notes_on_the_results": {"notes": ["With no atom moved, it would take 5.17 eV in a run without spin, and perhaps far less with spin.", "Relaxing moves the nearest atoms: 8 P by between 0.76 Å inwards and 0.13 Å outwards.", "The crystal's gap in r²SCAN+rVV10 is 1.07 eV, and the vacancy leaves 2.0 empty states in it, about 0.5 eV above the valence band.", "A learned potential (PET-OMat) gave DFT its first guess, and found no other low minimum by pushing the atoms around this vacancy. From the undistorted crystal, DFT reached the same energy. Four further starting structures for DFT had a new bond between two of the vacancy's anions. Those gave no clearly lower form. Also relaxed: the same site from a starting structure with bonded anions, 0.38 eV higher (its largest move is P's 1.22 Å and its shortest new contact is P–P at 2.32 Å); the same site from a starting structure with bonded anions, 0.59 eV higher (its largest move is P's 1.21 Å and its shortest new contact is P–P at 2.38 Å); the same site from a starting structure with bonded anions, 0.79 eV higher (its largest move is P's 1.01 Å and its shortest new contact is P–P at 2.29 Å).", "The remaining notes are on the crystal's structure and ground state.", "At its size, the gap in r²SCAN+rVV10 is typically 20 to 40% too narrow, by our tests, and can be under half the real one."]}, "run_times": {"this_property": ["The learned potential PET-OMat, relaxations of a supercell with a vacancy (69 atoms, 1 defect position): 36 s on 16 vCPUs (Intel Xeon).", "r²SCAN+rVV10 relaxation in a fixed cell, 7 runs (9 k-points): from 28 s (70 atoms, 5 steps) to 2.0 min (69 atoms, 7 steps) on 16 vCPUs, summing to 9.2 min.", "r²SCAN+rVV10 single point, 14 runs (69 atoms): from 25 s (12 k-points) to 2.3 min (9 k-points, spin-polarised) on 16 vCPUs, summing to 16 min.", "r²SCAN+rVV10 single point, 2 runs (14 atoms): 15 s (45 k-points) and 20 s (60 k-points) on 4 vCPUs (Intel Xeon).", "Together these used 7.0 vCPU-hours.", "Its runs, timed or not, include those on the perfect crystal, but not any shared ones behind its element's energy."]}}